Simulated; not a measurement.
{"reaction": "InCl2(SH) → InCl2 + SH", "what": "Loss of SH from dichloro(sulfanyl)indium as a radical, in the gas", "ligands": {"SH": "sulfanyl"}, "about": "Each species is calculated as one uncharged molecule in vacuum, in its lowest form found, whatever its form in a real solid, liquid or vapour. Molecules are chosen to fill series, and some have never been made.", "series": ["Loss of SH from MCl2(SH) as a radical, in the gas", "Loss of X from InCl2X as a radical, in the gas", "Loss of SH from In(SH)Z2 as a radical, in the gas"], "method": {"program": "The DFT code, in Gaussian basis sets, with all electrons and scalar relativity (X2C).", "structures": "Shapes, conformers and spins were searched with the learned potential OrbMol-v2. The lowest few of each spin were then relaxed in PBE0-D3(BJ), which also gave the harmonic vibrations. That used x2c-TZVPPall on C and H, and the energies' basis on other atoms.", "energies": "Single points on those structures, each with a search for lower electronic states, in x2c-TZVPPall (quadruple zeta from K on) with added diffuse functions, and with no counterpoise correction. Open shells are unrestricted, and so is a singlet where that lowers it. Each species has the spin that is lowest in ωB97M-V, which is the main method. ωB97M(2) is a double hybrid.", "CCSD(T)": "On restricted Hartree–Fock orbitals, in x2c-TZVPPall, plus MP2's change on going to x2c-QZVPPall with added diffuse functions. Hf to Hg instead have cc-pwCVTZ-PP and cc-pwCVQZ-PP, with core potentials. The valence is correlated, with any shells just under it, and the rest is frozen. It isn't extrapolated to a complete basis.", "thermal_terms": "An ideal gas at 1 bar, of rigid rotors with PBE0-D3(BJ)'s unscaled harmonic vibrations. The entropy of modes under about 100 cm⁻¹ is damped by Grimme's formula. Only one conformer counts, so entropies and free energies of floppy molecules are rough. All the methods share these terms, and the spin–orbit shift.", "charges_and_bond_orders": "Intrinsic charges and spin populations come from the DFT code's own form of intrinsic atomic orbitals, and bond orders are Wiberg–Mayer indices in similar orbitals.", "spin_orbit_coupling": "Its shift is that of self-consistent two-component PBE0, in a triple-zeta basis with spin–orbit core potentials on heavy atoms. A light degenerate radical has its first-order lowering instead, and a free F, Cl or Br atom has its hydride's shift plus that lowering (an atom's from the DFT code's built-in PBE atom)."}, "check_against_measurements": "This reaction counts as unchecked, as the check had too few cases like it. On 36 measured main-group bond enthalpies (nearly all to H, halogens or alkyls, and none of them to Ga or In), ωB97M-V is off by a mean of 10 kJ/mol (3.1%), and passes the marks that were set beforehand.", "check_of_the_search": "Of 139 random reactions that were searched again, with 2.5 times the effort and other random starts, 0 of 263 species and 2 of 32 saddles came out over 4 kJ/mol lower. The largest fall in a barrier was 41 kJ/mol (13%). The reaction enthalpies moved by a mean of 0.1 kJ/mol (0.04%). That leaves out 1 whose repeat hadn't ended.", "products_less_reactants": {"enthalpy_at_298_K_kJ_per_mol": {"ωB97M-V": 295.1, "PBE0-D3(BJ)": 287.2, "r²SCAN-D4": 282.2, "ωB97M(2)": 296.5, "CCSD(T)": 290.7}, "agreement": "The 5 values agree on its sign. They span 14 kJ/mol, or 5% of ωB97M-V's.", "its_parts_kJ_per_mol": {"ωB97M-V electronic energy": 303.5, "spin–orbit shift": -2.0, "PBE0-D3(BJ) zero-point energy": -9.4, "heating to 298 K": 3.1}, "PBE0-D3(BJ)_entropy_at_298_K_J_per_mol_K": 146, "ωB97M-V_Gibbs_energy_at_1_bar_kJ_per_mol": {"298 K": 251, "500 K": 221, "700 K": 191}, "D3(BJ)_dispersion's_part_of_PBE0's_value_kJ_per_mol": 6.0}, "the_broken_bond_in_PBE0-D3(BJ)": {"ligand": "SH", "distances_Å": {"In–S": 2.355}, "bond_order": 1.05, "relaxed_force_constant_N_per_m": 203, "ligand's_intrinsic_charge_e": -0.2, "ligand's_Bader_charge_e": -0.37, "electronic_energy_to_part_the_unrelaxed_fragments_kJ_per_mol": 297, "their_relaxation_afterwards_kJ_per_mol": {"the rest": -2, "the ligand": 0}}, "ceilings_on_the_rate": {"method": "A rough ceiling, as no path was searched: the equilibrium constant, times the rate at which the two products would rejoin if every collision of hard spheres 5 Å across did so, and at most kT/h. A barrier to rejoining, a change of spin or the need to line up makes the real rate lower, perhaps by powers of ten. It's the forward rate alone, in the high-pressure limit, so a small molecule at a reactor's pressure can be far slower, and a surface far faster. The rates aren't checked against measurements, and an error of 10 kJ/mol changes one 8-fold at 300 °C. The methods share their entropies, whose error can be tenfold too, and isn't in the spread.", "200 °C": {"log10_of_the_rate_per_s": {"ωB97M-V": -15.0, "PBE0-D3(BJ)": -14.1, "r²SCAN-D4": -13.5, "ωB97M(2)": -15.1, "CCSD(T)": -14.5}, "spread_across_methods_in_powers_of_ten": 1.6, "in_ωB97M-V": {"set_by": "the products' parting", "ΔH_kJ_per_mol": 294, "log10_of_the_prefactor_of_exp(−ΔH/RT)_per_s": 17.5}}, "300 °C": {"log10_of_the_rate_per_s": {"ωB97M-V": -9.3, "PBE0-D3(BJ)": -8.6, "r²SCAN-D4": -8.1, "ωB97M(2)": -9.4, "CCSD(T)": -8.9}, "spread_across_methods_in_powers_of_ten": 1.3, "in_ωB97M-V": {"set_by": "the products' parting", "ΔH_kJ_per_mol": 294, "log10_of_the_prefactor_of_exp(−ΔH/RT)_per_s": 17.5}}, "400 °C": {"log10_of_the_rate_per_s": {"ωB97M-V": -5.3, "PBE0-D3(BJ)": -4.7, "r²SCAN-D4": -4.3, "ωB97M(2)": -5.4, "CCSD(T)": -5.0}, "spread_across_methods_in_powers_of_ten": 1.1, "in_ωB97M-V": {"set_by": "the products' parting", "ΔH_kJ_per_mol": 293, "log10_of_the_prefactor_of_exp(−ΔH/RT)_per_s": 17.4}}}, "species": [{"species": "InCl2(SH)", "name": "dichloro(sulfanyl)indium", "formula": "HCl2InS", "spin": "singlet", "starts_relaxed": {"by the learned potential": 24, "by DFT, until clearly higher": 3}, "in_PBE0-D3(BJ)": {"bonds_to_the_centre": [{"ligand": "Cl", "count": 2, "distances_Å": {"In–Cl": 2.305}, "bond_order": 0.91, "relaxed_force_constant_N_per_m": 223, "ligand's_intrinsic_charge_e": -0.36}, {"ligand": "SH", "count": 1, "distances_Å": {"In–S": 2.355}, "bond_order": 1.05, "relaxed_force_constant_N_per_m": 203, "ligand's_intrinsic_charge_e": -0.2}], "angles_degrees": {"Cl–In–Cl": [117], "Cl–In–S": [121, 122]}, "centre's_charge_e": {"intrinsic": 0.93, "Bader": 1.5}, "dipole_moment_D": 1.69, "highest_filled_level_eV": -8.3, "orbital_gap_eV": 5.78, "zero_point_energy_kJ_per_mol": 30.0, "entropy_at_298_K_J_per_mol_K": 361, "strongest_harmonic_infrared_bands_[cm⁻¹,km/mol]": [[240, 10], [338, 1], [386, 126], [702, 4], [2701, 5]], "atoms_Å": "In 0.000 0.000 0.000; Cl 0.766 -1.979 -0.900; Cl 1.453 1.796 -0.024; S -2.168 0.191 0.902; H -1.971 1.483 1.217"}}, {"species": "InCl2", "name": "indium dichloride", "formula": "Cl2In", "spin": "doublet", "⟨S²⟩_in_ωB97M-V": 0.755, "starts_relaxed": {"by the learned potential": 8, "by DFT, until clearly higher": 3}, "in_PBE0-D3(BJ)": {"bonds_to_the_centre": [{"ligand": "Cl", "count": 2, "distances_Å": {"In–Cl": 2.352}, "bond_order": 0.95, "relaxed_force_constant_N_per_m": 178, "ligand's_intrinsic_charge_e": -0.36}], "angles_degrees": {"Cl–In–Cl": [119]}, "centre's_charge_e": {"intrinsic": 0.72, "Bader": 1.12}, "centre's_intrinsic_spin_population": 0.67, "dipole_moment_D": 2.57, "highest_filled_level_eV": -7.11, "orbital_gap_eV": 2.65, "zero_point_energy_kJ_per_mol": 4.5, "entropy_at_298_K_J_per_mol_K": 312, "strongest_harmonic_infrared_bands_[cm⁻¹,km/mol]": [[320, 19], [349, 82]], "atoms_Å": "In 0.000 0.000 0.000; Cl -2.211 -0.617 0.513; Cl 1.285 -1.389 -1.397"}}, {"species": "SH", "name": "sulfanyl radical", "formula": "HS", "smiles": "[SH]", "spin": "doublet", "⟨S²⟩_in_ωB97M-V": 0.753}], "run_times": ["search over shapes, conformers and spins, with the learned potential OrbMol-v2, 3 runs (2 to 5 atoms): 11 to 41 s each on 4 vCPUs (AMD EPYC).", "PBE0-D3(BJ) relaxations and vibrations, in the DFT code, 3 runs (2 to 5 atoms): 5 to 314 s each on 4 vCPUs (AMD EPYC).", "single points in four functionals, with PBE0's charges and bond orders, in the DFT code, 3 runs (2 to 5 atoms): 8 to 55 s each on 4 vCPUs (AMD EPYC).", "PBE0 single points without and with spin–orbit coupling, in the DFT code, 3 runs (2 to 5 atoms): 4 to 23 s each on 4 vCPUs (AMD EPYC).", "CCSD(T) in a triple-zeta basis, and MP2 in a quadruple-zeta one, in the DFT code, 2 runs (3 to 5 atoms): 14 to 25 s each on 8 vCPUs (AMD EPYC).", "CCSD(T) in a triple-zeta basis, and MP2 in a quadruple-zeta one, in the DFT code (2 atoms): 4 s on 4 vCPUs (AMD EPYC).", "PBE0-D3(BJ) single points of the two unrelaxed fragments, in the DFT code (3 atoms): 5 s on 4 vCPUs (AMD EPYC)."]}